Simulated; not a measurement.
{"formula": "MgCo4Ga5", "space_group": "P4/mmm", "property": "relaxed structure and formation energy", "method": {"name": "r²SCAN", "program": "dft", "known_error": "On magnetic metals in our tests, it missed measured formation enthalpies by 0.08 eV per atom and volumes by 2% on average. Its competing phases and elements may have used any of our builds. Put on one zero, their energies agreed within 0.13 meV per atom in nine of ten, but about one magnetic run in fifty ended in another state."}, "notes": ["A learned potential took the relaxation's first steps, and DFT finished it. No distortion of lower symmetry was looked for, except any that an order of spins or orbitals brings, so the crystal may be unstable against one.", "The hull is built from a list of measured and predicted phases of these elements, in the same method. Most of those were relaxed by a learned potential and then loosely by DFT, which in a few left the potential's cell as it was.", "In our tests the cohesive energies of 22 transition metals missed by 0.4 eV per atom on average, and a compound carries its elements' errors in proportion.", "The states at the Fermi level are averaged over about 0.1 eV.", "A label such as Co1 counts that element's sites, in the structure's order.", "The formation energy is relative to hcp Mg, ferromagnetic fcc Co (lower in r²SCAN than its usual form) and α-Ga.", "Our list of phases has no other structure of this formula, so none was compared.", "r²SCAN puts the magnetic metals Cr, Fe and Co too low in energy beside many of their compounds, so one that has been made can seem unstable, most of all where that element is among its competing phases. In our tests, the formation energies of CoSb, Co₂P, Zr₂Co, HfCo₂, FeGe, FeSi and Cr₃Si lay about 0.1 to 0.2 eV per atom above measured ones, but those of Pt's alloys with Cr or Fe (CrPt₃, FePt, FePt₃ and Fe₃Pt) lay about as far below.", "r²SCAN can give a metal moments that are too large, or that the real one lacks, and can choose the wrong order."], "caution": "Some of these results are doubtful; see the notes after them.", "structure": {"cell": {"a": 2.876, "c": 15.613}, "sites": [["Mg", "1a", 0, 0, 0], ["Co", "2g", 0, 0, 0.2292], ["Co", "2g", 0, 0, 0.4102], ["Ga", "1d", 0.5, 0.5, 0.5], ["Ga", "2h", 0.5, 0.5, 0.1371], ["Ga", "2h", 0.5, 0.5, 0.319]], "relaxed_in": "r²SCAN", "before_relaxation": {"source": "a calculated one from the Alexandria database", "space_group": "P4/mmm", "cell": {"a": 2.844, "c": 16.402}, "sites": [["Mg", "1a", 0, 0, 0], ["Co", "2g", 0, 0, 0.2311], ["Co", "2g", 0, 0, 0.4107], ["Ga", "1d", 0.5, 0.5, 0.5], ["Ga", "2h", 0.5, 0.5, 0.1368], ["Ga", "2h", 0.5, 0.5, 0.3195]]}}, "values": {"formation_energy_eV_per_atom": -0.14, "energy_above_hull_meV_per_atom": 61, "cohesive_energy_eV_per_atom": 3.62, "band_gap_eV": 0.0, "states_at_fermi_level_per_eV_per_atom": 0.38, "unenhanced_sommerfeld_coefficient_mJ_per_K2_per_mol_of_atoms": 0.9, "density_g_per_cm3": 7.83, "volume_Å3_per_atom": 12.92, "magnetic_order": "antiferromagnetic", "kind_of_order_is_decided_in_this_method": false, "net_moment_μB_per_formula_unit": 0.0, "dimensions_of_bonding": 3, "is_polar": false, "nearest_neighbours_Å": {"Co–Ga": 2.47, "Mg–Mg": 2.88}, "neighbours": {"Mg": "4 Mg at 2.88 Å and 8 Ga at 2.95 Å [cuboctahedron]", "Co1": "8 Ga (4 at 2.47 and 4 at 2.49 Å) and 5 Co (1 at 2.83 and 4 at 2.88 Å)", "Co2": "8 Ga (4 at 2.47 and 4 at 2.48 Å) and 6 Co (1 at 2.81, 1 at 2.83 and 4 at 2.88 Å)", "Ga1": "8 Co at 2.47 Å and 6 Ga (2 at 2.83 and 4 at 2.88 Å)", "Ga2": "4 Co at 2.49 Å, 5 Ga (1 at 2.84 and 4 at 2.88 Å) and 4 Mg at 2.95 Å", "Ga3": "8 Co (4 at 2.47 and 4 at 2.48 Å) and 6 Ga (1 at 2.83, 1 at 2.84 and 4 at 2.88 Å)"}, "shortest_distances_of_other_pairs_Å": {"Mg–Co": 3.58}, "lowest_mixture_of_other_formulas": [{"formula": "CoGa", "space_group": "Pm-3m", "share_of_atoms": 0.6, "formation_energy_eV_per_atom": -0.189, "structure_is_from": "the Materials Project"}, {"formula": "MgCoGa2", "space_group": "P2_1/c", "share_of_atoms": 0.4, "formation_energy_eV_per_atom": -0.219, "structure_is_from": "OQMD"}], "energy_above_that_mixture_meV_per_atom": 61}, "notes_on_the_results": {"notes": ["The magnetic order is undecided, since the lowest states are too close to rank with confidence."]}, "run_times": {"relaxation_and_ground_state": ["The learned potential PET-OMat, first guess at the structure, which DFT may not use (10 atoms): 18 s on 4 vCPUs (AMD EPYC).", "r²SCAN single point, 10 runs (10 atoms): from 7 s (64 k-points, spin-polarised) to 34 s (676 k-points, spin-polarised) on 4 vCPUs, summing to 3.9 min.", "r²SCAN single point, 25 runs (spin-polarised): from 7 s (20 atoms, 200 k-points, light settings) to 42 s (20 atoms, 392 k-points) on 16 vCPUs, summing to 6.3 min.", "r²SCAN relaxation, 5 runs (spin-polarised): from 17 s (10 atoms, 324 k-points, 6 steps) to 38 s (20 atoms, 243 k-points, 7 steps) on 16 vCPUs, summing to 2.2 min.", "r²SCAN single point with band energies (20 atoms, 392 k-points, bands at 126 k-points, spin-polarised): 41 s on 16 vCPUs (AMD EPYC).", "Together these used 2.7 vCPU-hours."]}}